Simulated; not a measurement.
{"material": "amorphous Ge₂₅Ga₁₃Se₆₂", "nominal_atomic_percent": {"Ga": 13.0, "Ge": 25.0, "Se": 62.0}, "how_its_cells_were_made": "A learned potential (a NEP) cooled 6 melts of about 100 atoms (starting temperature 1200 K) at 0.7 K/ps, under 0.3 GPa, and another, PET-MAD, annealed them. VASP, in r²SCAN+rVV10 without spin, then relaxed each glass's atoms and volume at 0 K. The melts were cooled under a load, which was chosen to bring six trial glasses near their measured densities. So fast a quench leaves more disorder than a real glass has, and the composition may really crystallise or unmix.", "cell": "Number 6 of 6. One cell's values scatter about the glass's.", "atoms_in_the_cell": {"Ga": 14, "Ge": 25, "Se": 63}, "structure": {"method": "A learned potential's quench, last relaxed in r²SCAN+rVV10 by our DFT code.", "cubic_cell_side_angstrom": 14.383, "positions_angstrom": {"Ga": [[11.86, 8.65, 13.66], [9.34, 3.28, 1.9], [9.89, 12.36, 8.08], [1.07, 8.38, 5.42], [5.69, 5.12, 12.28], [9.5, 14.14, 10.65], [9.11, 10.63, 11.82], [10.48, 9.98, 3.15], [6.81, 5.06, 3.77], [0.24, 4.55, 4.83], [5.47, 1.13, 12.56], [12.53, 12.19, 12.0], [3.51, 12.23, 7.27], [8.97, 9.82, 6.34]], "Ge": [[10.52, 5.88, 3.65], [2.71, 7.0, 6.6], [12.89, 10.84, 5.92], [12.24, 5.36, 14.26], [5.48, 9.32, 7.13], [5.27, 5.55, 1.03], [7.0, 1.3, 3.63], [6.42, 12.52, 5.58], [7.56, 3.23, 10.35], [0.92, 10.22, 13.21], [3.9, 12.06, 13.33], [0.64, 1.09, 2.75], [1.11, 13.48, 5.91], [0.9, 13.93, 13.75], [12.82, 1.08, 11.33], [12.31, 2.6, 2.37], [13.43, 4.42, 10.93], [5.23, 3.06, 9.59], [13.4, 0.05, 9.02], [3.03, 6.44, 3.15], [8.57, 10.81, 0.85], [7.46, 3.24, 6.76], [13.99, 5.59, 7.66], [6.14, 9.17, 13.23], [2.45, 3.1, 11.82]], "Se": [[11.25, 3.09, 0.25], [0.77, 3.11, 9.96], [7.97, 1.34, 11.81], [5.02, 10.66, 11.76], [2.67, 4.97, 5.04], [11.46, 10.02, 11.67], [10.75, 3.22, 4.0], [7.88, 5.28, 11.39], [12.8, 10.02, 3.72], [13.56, 6.69, 5.5], [13.87, 3.39, 6.75], [8.3, 1.33, 5.62], [2.27, 13.18, 11.97], [9.02, 3.24, 8.54], [1.72, 6.16, 8.55], [2.22, 0.14, 1.3], [13.7, 12.24, 9.98], [8.06, 5.29, 5.77], [13.96, 8.73, 0.31], [8.51, 12.24, 13.42], [8.03, 8.53, 12.02], [8.27, 1.23, 1.63], [2.82, 5.15, 1.25], [4.02, 1.22, 10.57], [11.09, 14.09, 12.51], [8.51, 5.51, 1.97], [10.86, 6.55, 12.85], [14.32, 5.14, 13.03], [9.1, 8.5, 4.42], [8.38, 12.09, 9.95], [1.5, 1.24, 4.91], [12.46, 6.25, 2.04], [1.92, 13.89, 8.07], [11.13, 10.3, 7.58], [6.39, 9.87, 1.1], [10.04, 8.89, 0.97], [4.04, 4.91, 10.51], [5.61, 13.39, 7.55], [9.39, 12.05, 2.64], [5.81, 13.63, 3.55], [7.6, 9.15, 8.16], [12.56, 6.13, 9.47], [5.05, 6.99, 6.93], [2.75, 10.74, 0.53], [5.13, 3.04, 7.24], [11.5, 3.1, 11.21], [5.5, 3.21, 13.77], [14.28, 1.59, 13.24], [5.38, 7.03, 3.22], [5.65, 10.35, 4.96], [10.7, 0.16, 8.58], [5.45, 3.09, 3.58], [0.13, 3.58, 2.47], [13.1, 13.21, 5.88], [3.67, 10.11, 8.39], [12.79, 0.31, 2.45], [2.63, 11.96, 5.01], [13.75, 12.13, 14.16], [4.75, 7.16, 13.4], [1.75, 8.41, 3.14], [5.28, 13.79, 14.22], [0.28, 9.87, 7.07], [8.83, 12.25, 5.86]]}}, "density": {"method": "The volume that VASP's r²SCAN+rVV10 gave after the learned potential's quench.", "known_error": "It was about 4% under the measured density in 32 chalcogenide glasses and films.", "g_per_cm3": 4.33}, "thermal_conductivity": {"method": "Calculated by the harmonic theory of Allen and Feldman, in r²SCAN+rVV10 without spin, by our plane-wave PAW DFT code. That relaxed the cell's atoms again at its volume, to 0.003 eV/Å, and found its force constants by perturbation theory, at 420 eV and Γ. They were interpolated to 4×4×4 wavevectors, with the long-ranged forces of the Born charges. A mode's diffusivity sums its couplings to the others by the heat flux, and we gave that sum's delta function a Gaussian's standard deviation of 0.44 meV, which is four spacings of the lower half of the modes. The modes have Bose–Einstein statistics, and the structure is frozen at every temperature. Anharmonicity, the long free paths of sound waves, any electrons' heat and a film's interfaces are left out.", "known_error": "It usually reads low, and it failed its check on changes. For about 35 chalcogenide glasses and films at room temperature, it gave a median of about 0.75 of the measured value, and 0.6 to 1.15 for eight in ten. Most bulk selenides read about 0.7, as did Ge₂Sb₂Te₅, the best-measured film, while one laboratory's films and two Te-rich glasses mostly read high. It followed the changes among bulk Ge–Ga–Se glasses, but among like tellurides it did worse than assuming none. Other temperatures are unchecked, and many such glasses soften or crystallise below 600 K.", "at_300_k_w_per_m_k": 0.182, "along_x_y_and_z_at_300_k_w_per_m_k": [0.205, 0.171, 0.171], "by_temperature_w_per_m_k": {"100 K": 0.157, "150 K": 0.171, "200 K": 0.177, "250 K": 0.18, "300 K": 0.182, "400 K": 0.184, "500 K": 0.185, "600 K": 0.186}}, "dielectric_response": {"method": "Perturbation theory in r²SCAN+rVV10 by our DFT code, on one shifted k-point, with the ions' part from the harmonic modes at Γ. One soft mode can dominate that part in a cell.", "known_error": "These weren't checked against measurements, and defect levels in a quenched cell's gap can inflate them. In 99 chalcogenide cells the electronic constant was a median 6% above that of a method in VASP, and the static one 9%.", "electronic_dielectric_constant": 6.43, "static_dielectric_constant": 10.0, "mean_born_charges_e": {"Ga": 2.35, "Ge": 2.35, "Se": -1.45}}, "run_times": ["r²SCAN+rVV10 relaxation, perturbation theory with a field and Allen–Feldman sums in our DFT code (102 atoms): 3,863 s on 16 vCPUs (AMD EPYC)."]}